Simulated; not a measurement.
{"formula": "Zr4FeZn3", "space_group": "P4/mmm", "property": "relaxed structure and formation energy", "method": {"name": "r²SCAN", "program": "dft", "known_error": "On magnetic metals in our tests, it missed measured formation enthalpies by 0.08 eV per atom and volumes by 2% on average. Its competing phases and elements may have used one too. Put on one zero, their energies agreed within 0.13 meV per atom in nine of ten, but about one magnetic run in fifty ended in another state."}, "notes": ["A learned potential took the relaxation's first steps, and DFT finished it. No distortion of lower symmetry was looked for, except any that an order of spins or orbitals brings, so the crystal may be unstable against one.", "The hull is built from a list of measured and predicted phases of these elements, in the same method. Most of those were relaxed by a learned potential and then loosely by DFT, which in a few left the potential's cell as it was.", "In our tests the cohesive energies of 22 transition metals missed by 0.4 eV per atom on average, and a compound carries its elements' errors in proportion.", "The states at the Fermi level are averaged over about 0.1 eV.", "A label such as Zr1 counts that element's sites, in the structure's order.", "The formation energy is relative to ω-Zr (lower in r²SCAN than its usual form), ferromagnetic bcc Fe and hcp Zn.", "Our list of phases has no other structure of this formula, so none was compared.", "r²SCAN puts the magnetic metals Cr, Fe and Co too low in energy beside many of their compounds, so one that has been made can seem unstable, most of all where that element is among its competing phases. In our tests, the formation energies of CoSb, Co₂P, Zr₂Co, HfCo₂, FeGe, FeSi and Cr₃Si lay about 0.1 to 0.2 eV per atom above measured ones, but those of Pt's alloys with Cr or Fe (CrPt₃, FePt, FePt₃ and Fe₃Pt) lay about as far below.", "r²SCAN can give a metal moments that are too large, or that the real one lacks, and can choose the wrong order."], "caution": "Some of these results are doubtful; see the notes after them.", "structure": {"cell": {"a": 3.296, "c": 13.209}, "sites": [["Zr", "2g", 0, 0, 0.1162], ["Zr", "2g", 0, 0, 0.3727], ["Fe", "1c", 0.5, 0.5, 0], ["Zn", "1d", 0.5, 0.5, 0.5], ["Zn", "2h", 0.5, 0.5, 0.2456]], "relaxed_in": "r²SCAN", "before_relaxation": {"source": "a calculated one from the Alexandria database", "space_group": "P4/mmm", "cell": {"a": 3.296, "c": 13.293}, "sites": [["Zr", "2g", 0, 0, 0.115], ["Zr", "2g", 0, 0, 0.3719], ["Fe", "1c", 0.5, 0.5, 0], ["Zn", "1d", 0.5, 0.5, 0.5], ["Zn", "2h", 0.5, 0.5, 0.2446]]}}, "values": {"formation_energy_eV_per_atom": -0.254, "energy_above_hull_meV_per_atom": 25, "cohesive_energy_eV_per_atom": 4.23, "band_gap_eV": 0.0, "states_at_fermi_level_per_eV_per_atom": 0.49, "unenhanced_sommerfeld_coefficient_mJ_per_K2_per_mol_of_atoms": 1.15, "density_g_per_cm3": 7.14, "volume_Å3_per_atom": 17.94, "magnetic_order": "antiferromagnetic", "kind_of_order_is_decided_in_this_method": false, "net_moment_μB_per_formula_unit": 0.0, "dimensions_of_bonding": 3, "is_polar": false, "nearest_neighbours_Å": {"Zr–Fe": 2.79, "Zr–Zn": 2.87}, "neighbours": {"Zr1": "4 Fe at 2.79 Å, 4 Zn at 2.89 Å and 6 Zr (1 at 3.07, 4 at 3.30 and 1 at 3.39 Å)", "Zr2": "8 Zn at 2.87 Å and 6 Zr (4 at 3.30, 1 at 3.36 and 1 at 3.39 Å)", "Fe": "8 Zr at 2.79 Å and 2 Zn at 3.24 Å", "Zn1": "8 Zr at 2.87 Å and 6 Zn (4 at 3.30 and 2 at 3.36 Å)", "Zn2": "8 Zr (4 at 2.87 and 4 at 2.89 Å), 1 Fe at 3.24 Å and 5 Zn (4 at 3.30 and 1 at 3.36 Å)"}, "shortest_distances_of_other_pairs_Å": {"Fe–Fe": 3.3}, "lowest_mixture_of_other_formulas": [{"formula": "ZrZn", "space_group": "Pm-3m", "share_of_atoms": 0.75, "formation_energy_eV_per_atom": -0.322, "structure_is_from": "the Materials Project"}, {"formula": "ZrFe2", "space_group": "Fd-3m", "share_of_atoms": 0.188, "formation_energy_eV_per_atom": -0.199, "structure_is_from": "the Materials Project"}, {"formula": "Zr", "share_of_atoms": 0.062}], "energy_above_that_mixture_meV_per_atom": 25}, "notes_on_the_results": {"notes": ["The relaxed crystal is itself among the listed phases, one from Alexandria.", "The magnetic order is undecided, since the lowest states are too close to rank with confidence."]}, "run_times": {"relaxation_and_ground_state": ["The learned potential PET-OMat, first guess at the structure, which DFT may not use (8 atoms): 9 s on 4 vCPUs (AMD EPYC).", "r²SCAN single point, 4 runs (spin-polarised): from 17 s (8 atoms, 64 k-points) to 43 s (8 atoms, 288 k-points, light settings) on 4 vCPUs (AMD EPYC), summing to 2.0 min.", "r²SCAN relaxation (8 atoms, 256 k-points, spin-polarised, 5 steps): 10 s on 16 vCPUs (AMD EPYC).", "r²SCAN single point, 9 runs: from 7 s (8 atoms, 288 k-points, light settings) to 34 s (16 atoms, 128 k-points, spin-polarised, light settings) on 4 vCPUs (AMD EPYC), summing to 3.7 min.", "r²SCAN single point, 7 runs (spin-polarised): from 17 s (16 atoms, 144 k-points, light settings) to 47 s (32 atoms, 108 k-points, light settings) on 16 vCPUs (AMD EPYC), summing to 3.5 min.", "r²SCAN single point with band energies (16 atoms, 338 k-points, bands at 100 k-points, spin-polarised): 46 s on 16 vCPUs (AMD EPYC).", "Together these used 94 vCPU-minutes."]}}